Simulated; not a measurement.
{"molecule": "Fe(CO)3(py)", "what": "How tricarbonyl(pyridine)iron ionises, takes up an electron and breaks into ions, in the gas", "formula": "C8H5FeNO3", "ligands": {"CO": "carbonyl", "py": "pyridine"}, "about": "Each species is calculated as one molecule in vacuum, in its lowest form found. Molecules are chosen to fill series, and some have never been made.", "series": ["The ions of M(CO)3(py), in the gas", "The ions of Fe(CO)3L (L neutral), in the gas", "Ions by the loss of CO from M(CO)3(py), in the gas", "Ions by the loss of CO from Fe(CO)3L (L neutral), in the gas", "Ions by the loss of py from M(CO)3(py), in the gas", "Ions by the loss of L from Fe(CO)3L (L neutral), in the gas"], "method": {"program": "PySCF 2.15.1, with density fitting. Our own code converges most of its orbitals, by direct minimisation, moves the atoms, and does some of its sums in a faster order.", "structures": "Relaxed in ωB97X-D3(BJ) and def2-TZVP (def2-SVP on C and H past 12 atoms), with core potentials beyond Kr, and with diffuse s and p functions for an anion. Differences of its forces gave the harmonic vibrations. Hirshfeld's charges and spins rest on spherical, spin-restricted Hartree–Fock atoms in their ground configurations, with fractional fillings.", "search": "A neutral's shapes, conformers and spins were searched with the learned potential OrbMol-v2, and then with DFT. Each ion was relaxed in its likely spins, first in def2-SVP, from the neutral's structure, from forms that the potential proposed and, with up to 8 atoms, from stretched and bent ones. It's the lowest form that any start reached, even if its bonds changed. Other isomers weren't searched for, and may lie lower.", "energies": "Differences of single points on those structures, with all electrons and scalar relativity (X2C), in x2c-TZVPPall with diffuse s, p and d functions (on H, x2c-TZVPall with a diffuse s). Each electronic state is the lowest found in ωB97X-D3(BJ), and the other methods start from it. Open shells are unrestricted, and so is a singlet where that was found to lower it. The main method is ωB97M-V, whose VV10 term is added after convergence, and B2GP-PLYP is a double hybrid. Each species has the spin that is lowest in ωB97M-V, unless all three other functionals put another lower. PBE0, and r²SCAN more so, tend to spread a hole or an extra electron too widely, which makes such ions too stable. An anion counts only if it holds its electron, in ωB97M-V and at its own structure, since the energy of one that doesn't depends on the basis.", "shared_terms": "Every method's value includes the same spin–orbit shift, from two-component X2C with Boettger's screening, in a split-valence basis, with 30% exact and 70% non-collinear Slater exchange, whose spin part is scaled where a transition metal's spin would otherwise change. In tests that scaling itself lowered a state by up to 0.14 eV (2% of an ionisation energy), and which states had it isn't recorded. The shift can also miss much of a degenerate level's lowering, which matters most in small radicals of heavy metals. Adiabatic values and thresholds are for 0 K, with the same unscaled zero-point energies. Vertical ones have none. An affinity is positive where the anion lies below the neutral.", "neutrals_whose_search_was_refined_in_PBE0-D3(BJ)_in_dft": ["Fe(CO)3(py)", "CO", "Fe(CO)3", "pyridine"]}, "checks_against_measurements": ["On 24 measured vertical ionisation energies of transition metals' compounds (d⁰ and d¹⁰ halides and oxides, metallocenes and two carbonyls), ωB97M-V is off by a mean of 0.22 eV (2.3%), which passes the limit of 5% that was set beforehand, as do its trends. It had no case like this one, so this counts as unchecked.", "On 23 measured adiabatic ionisation energies of transition metals' compounds (small oxides, carbonyls, Cp compounds and three monofluorides), ωB97M-V is off by a mean of 0.22 eV (2.9%), which passes the limit of 5% that was set beforehand, as do its trends. It had no case like this one, so this counts as unchecked.", "On 36 measured adiabatic electron affinities of transition metals' compounds (mostly oxides and carbonyls, with only two halides), ωB97M-V is off by a mean of 0.20 eV (9.8%), which passes the limit of 12% that was set beforehand, as do its trends. It had no case like this one, so this counts as unchecked.", "On 14 measured vertical detachment energies (two thirds of them of metal halides' closed-shell anions), ωB97M-V is off by a mean of 0.13 eV (2.7%), but that is too few to judge. It gave no value for 1 more. Its mean signed error is -2.0%, and its largest is 0.22 eV. Its differences between related molecules are 17% off, and 5 of the 5 that are clearly not zero have the right sign. The other methods' mean errors are PBE0-D3(BJ) 11.1% on 14, r²SCAN-D4 15.0% on 14, B2GP-PLYP-D3(BJ) 5.4% on 14, CCSD(T) 1.2% on 14.", "On 16 measured thresholds of dissociative ionisation (of halomethanes, three hydrides and three carbonyls), ωB97M-V is off by a mean of 0.25 eV (2.1%), which passes the limit of 3% that was set beforehand, as do its trends. It had no case like this one, so this counts as unchecked.", "Vertical affinities and the other thresholds have no check of their own."], "check_of_the_search": "120 of these molecules, of up to 25 atoms, were drawn at random and calculated again from other starts, with twice the search. Of 63 main-group ones, 59 kept their ionisation energies and adiabatic affinity within 0.05 eV (about 0.5% of an ionisation energy), and in 1 a value changed by over 0.2 eV or only one search found the ion. Of 57 with a transition metal, 54 kept their ionisation energies and adiabatic affinity within 0.05 eV (about 0.5% of an ionisation energy), and in none a value changed by over 0.2 eV or only one search found the ion.", "check_in_a_second_code": "Psi4 1.11 repeated ωB97M-V's single points for 56 small molecules drawn at random, from its own first guess and with no search for the electronic state. Of 99 adiabatic ionisation energies and affinities, 88 agree within 0.02 eV (about 0.2% of an ionisation energy, or 1% of an affinity), and 9 differ by over 0.1 eV. In 8 of those Psi4's total energies are the higher, as they would be if it stopped in a higher state. The median difference is 0.3 meV. ", "doubts": ["Some of these results are doubtful; see the notes after them."], "ionisation": {"vertical_ionisation_energy": {"eV": {"ωB97M-V": 6.55, "PBE0-D3(BJ)": 6.76, "r²SCAN-D4": 7.18, "B2GP-PLYP-D3(BJ)": 6.5}, "agreement": "They agree on its sign, and span 0.68 eV (10% of ωB97M-V's).", "of_which_eV": {"spin–orbit": 0.0}}, "adiabatic_ionisation_energy": {"eV": {"ωB97M-V": 5.82, "PBE0-D3(BJ)": 6.22, "r²SCAN-D4": 6.88, "B2GP-PLYP-D3(BJ)": 6.01}, "agreement": "They agree on its sign, and span 1.06 eV (18% of ωB97M-V's).", "of_which_eV": {"zero-point": -0.03, "spin–orbit": 0.0}}, "the_ion's_relaxation_from_the_neutral's_structure_in_ωB97M-V_eV": -0.71, "the_orbital_that_is_emptied_in_ωB97M-V": {"percent_on": {"Fe 3d": 56, "C 2p": 22, "O 2p": 16}, "rms_radius_Å": 1.6, "without_that_electron_it_is_a": "quartet"}}, "attachment": {"vertical_electron_affinity": {"eV": {"ωB97M-V": 0.58, "PBE0-D3(BJ)": 0.87, "r²SCAN-D4": 1.13, "B2GP-PLYP-D3(BJ)": 0.25}, "agreement": "They agree on its sign, and span 0.88 eV (152% of ωB97M-V's).", "of_which_eV": {"spin–orbit": 0.0}}, "adiabatic_electron_affinity": {"eV": {"ωB97M-V": 0.9, "PBE0-D3(BJ)": 1.17, "r²SCAN-D4": 1.51, "B2GP-PLYP-D3(BJ)": 0.63}, "agreement": "They agree on its sign, and span 0.88 eV (98% of ωB97M-V's).", "of_which_eV": {"zero-point": 0.1, "spin–orbit": 0.0}}, "anion's_vertical_detachment_energy": {"eV": {"ωB97M-V": 1.08, "PBE0-D3(BJ)": 1.31, "r²SCAN-D4": 1.52, "B2GP-PLYP-D3(BJ)": 0.66}, "agreement": "They agree on its sign, and span 0.86 eV (80% of ωB97M-V's).", "of_which_eV": {"spin–orbit": 0.0}}, "the_ion's_relaxation_from_the_neutral's_structure_in_ωB97M-V_eV": -0.22, "the_extra_electron's_orbital_in_the_relaxed_anion_in_ωB97M-V": {"percent_on": {"C 2p": 68, "N 2p": 19, "Fe 3d": 8, "beyond the free atoms' filled and partly filled shells": 4}, "rms_radius_Å": 2.2, "without_that_electron_it_is_a": "triplet"}}, "breaking": {"a_threshold_is": "The least energy that an electron has to bring, for two parts at rest in their lowest forms. An ion can appear later than that, since no barrier or rate of breaking is calculated, and attachment happens only at the molecule's resonances, which aren't calculated either. A negative threshold means that the step gives out energy. To break a bond into neutrals or an ion pair, an electron usually has to excite the molecule first, which can take several eV more than the energy given. Only the breaks that are listed were calculated, and another, such as one within a ligand or the loss of H2 or HX, may need less.", "breaks": [{"parts": [{"species": "Fe(CO)2(py)", "name": "dicarbonyl(pyridine)iron", "spins": {"Fe(CO)2(py)": "triplet", "Fe(CO)2(py)⁺": "quartet", "Fe(CO)2(py)⁻": "doublet"}, "in_ωB97M-V_eV": {"adiabatic ionisation energy": 5.42, "adiabatic electron affinity": 0.93}}, {"species": "CO", "name": "carbon monoxide", "spins": {"CO": "singlet", "CO⁺": "doublet"}, "in_ωB97M-V_eV": {"adiabatic ionisation energy": 14.21}, "notes": ["No form of CO⁻ was found that holds its electron and lies less than 1 eV above CO, in ωB97X-D3(BJ) and without zero-point energy."]}], "thresholds": [{"bond dissociation energy at 0 K": "Fe(CO)3(py) → Fe(CO)2(py) + CO", "eV": {"ωB97M-V": 1.31, "PBE0-D3(BJ)": 1.51, "r²SCAN-D4": 1.74, "B2GP-PLYP-D3(BJ)": 1.96}, "agreement": "They agree on its sign, and span 0.65 eV (50% of ωB97M-V's).", "of_which_eV": {"zero-point": -0.09, "spin–orbit": 0.0}}, {"dissociative ionisation": "e⁻ + Fe(CO)3(py) → Fe(CO)2(py)⁺ + CO + 2 e⁻", "eV": {"ωB97M-V": 6.73, "PBE0-D3(BJ)": 7.26, "r²SCAN-D4": 8.13, "B2GP-PLYP-D3(BJ)": 7.17}, "agreement": "They agree on its sign, and span 1.40 eV (21% of ωB97M-V's).", "of_which_eV": {"zero-point": -0.1, "spin–orbit": 0.0}, "dissociation_energy_of_Fe(CO)3(py)⁺_into_these_in_ωB97M-V_eV": 0.91}, {"dissociative ionisation": "e⁻ + Fe(CO)3(py) → Fe(CO)2(py) + CO⁺ + 2 e⁻", "eV": {"ωB97M-V": 15.53, "PBE0-D3(BJ)": 15.48, "r²SCAN-D4": 15.58, "B2GP-PLYP-D3(BJ)": 15.98}, "agreement": "They agree on its sign, and span 0.50 eV (3% of ωB97M-V's).", "of_which_eV": {"zero-point": -0.09, "spin–orbit": 0.0}, "dissociation_energy_of_Fe(CO)3(py)⁺_into_these_in_ωB97M-V_eV": 9.71}, {"dissociative attachment": "e⁻ + Fe(CO)3(py) → Fe(CO)2(py)⁻ + CO", "eV": {"ωB97M-V": 0.39, "PBE0-D3(BJ)": 0.45, "r²SCAN-D4": 0.63, "B2GP-PLYP-D3(BJ)": 1.04}, "agreement": "They agree on its sign, and span 0.65 eV (167% of ωB97M-V's).", "of_which_eV": {"zero-point": -0.22, "spin–orbit": 0.0}, "dissociation_energy_of_Fe(CO)3(py)⁻_into_these_in_ωB97M-V_eV": 1.29}, {"ion pair": "e⁻ + Fe(CO)3(py) → Fe(CO)2(py)⁻ + CO⁺ + e⁻", "eV": {"ωB97M-V": 14.6, "PBE0-D3(BJ)": 14.43, "r²SCAN-D4": 14.47, "B2GP-PLYP-D3(BJ)": 15.07}, "agreement": "They agree on its sign, and span 0.64 eV (4% of ωB97M-V's).", "of_which_eV": {"zero-point": -0.21, "spin–orbit": 0.0}}]}, {"parts": [{"species": "Fe(CO)3", "name": "tricarbonyliron", "spins": {"Fe(CO)3": "triplet", "Fe(CO)3⁺": "quartet", "Fe(CO)3⁻": "doublet"}, "in_ωB97M-V_eV": {"adiabatic ionisation energy": 6.62, "adiabatic electron affinity": 1.36}}, {"species": "pyridine", "name": "pyridine", "spins": {"pyridine": "singlet", "pyridine⁺": "doublet"}, "in_ωB97M-V_eV": {"adiabatic ionisation energy": 9.12}, "notes": ["No form of pyridine⁻ was found that holds its electron and lies less than 1 eV above pyridine, in ωB97X-D3(BJ) and without zero-point energy."]}], "thresholds": [{"bond dissociation energy at 0 K": "Fe(CO)3(py) → Fe(CO)3 + pyridine", "eV": {"ωB97M-V": 1.31, "PBE0-D3(BJ)": 1.38, "r²SCAN-D4": 1.53, "B2GP-PLYP-D3(BJ)": 1.02}, "agreement": "They agree on its sign, and span 0.51 eV (39% of ωB97M-V's).", "of_which_eV": {"zero-point": -0.06, "spin–orbit": 0.0}}, {"dissociative ionisation": "e⁻ + Fe(CO)3(py) → Fe(CO)3⁺ + pyridine + 2 e⁻", "eV": {"ωB97M-V": 7.94, "PBE0-D3(BJ)": 8.43, "r²SCAN-D4": 9.36, "B2GP-PLYP-D3(BJ)": 8.33}, "agreement": "They agree on its sign, and span 1.42 eV (18% of ωB97M-V's).", "of_which_eV": {"zero-point": -0.09, "spin–orbit": 0.0}, "dissociation_energy_of_Fe(CO)3(py)⁺_into_these_in_ωB97M-V_eV": 2.12}, {"dissociative ionisation": "e⁻ + Fe(CO)3(py) → Fe(CO)3 + pyridine⁺ + 2 e⁻", "eV": {"ωB97M-V": 10.43, "PBE0-D3(BJ)": 10.32, "r²SCAN-D4": 10.34, "B2GP-PLYP-D3(BJ)": 10.15}, "agreement": "They agree on its sign, and span 0.28 eV (3% of ωB97M-V's).", "of_which_eV": {"zero-point": -0.12, "spin–orbit": 0.0}, "dissociation_energy_of_Fe(CO)3(py)⁺_into_these_in_ωB97M-V_eV": 4.61}, {"dissociative attachment": "e⁻ + Fe(CO)3(py) → Fe(CO)3⁻ + pyridine", "eV": {"ωB97M-V": -0.04, "PBE0-D3(BJ)": -0.2, "r²SCAN-D4": -0.39, "B2GP-PLYP-D3(BJ)": -0.46}, "agreement": "They leave its sign open, as one is within 0.05 eV of zero, and span 0.42 eV.", "of_which_eV": {"zero-point": -0.06, "spin–orbit": 0.0}, "dissociation_energy_of_Fe(CO)3(py)⁻_into_these_in_ωB97M-V_eV": 0.86}, {"ion pair": "e⁻ + Fe(CO)3(py) → Fe(CO)3⁻ + pyridine⁺ + e⁻", "eV": {"ωB97M-V": 9.08, "PBE0-D3(BJ)": 8.74, "r²SCAN-D4": 8.43, "B2GP-PLYP-D3(BJ)": 8.67}, "agreement": "They agree on its sign, and span 0.65 eV (7% of ωB97M-V's).", "of_which_eV": {"zero-point": -0.12, "spin–orbit": 0.0}}]}], "notes": ["In ωB97M-V the lowest dissociative ionisation here is e⁻ + Fe(CO)3(py) → Fe(CO)2(py)⁺ + CO + 2 e⁻, at 6.73 eV. It's the lowest in the other methods too.", "In ωB97M-V the lowest dissociative attachment here is e⁻ + Fe(CO)3(py) → Fe(CO)3⁻ + pyridine, at -0.04 eV. It's the lowest in the other methods too."]}, "structures": [{"species": "Fe(CO)3(py)", "spin": "triplet", "⟨S²⟩_in_ωB97M-V": 2.1, "spins_relaxed": ["singlet", "triplet"], "in_ωB97X-D3(BJ)": {"parts": [{"part": "Fe", "count": 1, "Hirshfeld_charge_e": -0.01, "Hirshfeld_spin": 1.96}, {"part": "CO", "count": 3, "distances_Å": {"Fe–C": 1.839}, "Hirshfeld_charge_e": -0.09, "Hirshfeld_spin": -0.01}, {"part": "py", "count": 1, "distances_Å": {"Fe–N": 2.065}, "Hirshfeld_charge_e": 0.28, "Hirshfeld_spin": 0.09}], "angles_degrees": {"C–Fe–C": [98], "C–Fe–N": [118, 120]}, "zero_point_energy_eV": 3.139, "atoms_Å": "Fe 0.000 0.000 0.000; C -0.484 0.368 -1.735; O -0.751 0.620 -2.823; C 0.356 1.717 0.553; O 0.603 2.795 0.862; C 1.728 -0.536 -0.318; O 2.813 -0.842 -0.537; C -0.739 -2.392 1.636; C -1.525 -3.241 2.410; C -2.838 -2.867 2.690; C -3.313 -1.657 2.185; C -2.458 -0.871 1.421; N -1.195 -1.230 1.151; H 0.296 -2.642 1.389; H -1.107 -4.178 2.783; H -3.484 -3.510 3.295; H -4.334 -1.320 2.378; H -2.785 0.085 1.003"}}, {"species": "Fe(CO)3(py)⁺", "spin": "quartet", "⟨S²⟩_in_ωB97M-V": 3.79, "spins_relaxed": ["doublet", "quartet"], "electronic_energies_of_other_low_spins_over_this_one_eV": {"doublet": {"ωB97M-V": 0.12, "PBE0-D3(BJ)": 0.02, "r²SCAN-D4": -0.31, "B2GP-PLYP-D3(BJ)": -0.19}}, "starts_relaxed": {"by the learned potential": 48, "by DFT": 6}, "in_ωB97X-D3(BJ)": {"parts": [{"part": "Fe", "count": 1, "Hirshfeld_charge_e": 0.16, "Hirshfeld_spin": 2.77}, {"part": "CO", "count": 3, "distances_Å": {"Fe–C": 2.003}, "Hirshfeld_charge_e": 0.16, "Hirshfeld_spin": 0.05}, {"part": "py", "count": 1, "distances_Å": {"Fe–N": 2.056}, "Hirshfeld_charge_e": 0.37, "Hirshfeld_spin": 0.08}], "angles_degrees": {"C–Fe–C": [108, 109], "C–Fe–N": [110, 111]}, "zero_point_energy_eV": 3.111, "atoms_Å": "Fe 0.000 0.000 0.000; C -0.824 0.247 -1.809; O -1.302 0.369 -2.821; C 0.225 1.785 0.881; O 0.344 2.780 1.394; C 1.810 -0.802 -0.249; O 2.827 -1.267 -0.381; C -0.745 -2.381 1.660; C -1.546 -3.209 2.438; C -2.858 -2.818 2.700; C -3.321 -1.611 2.173; C -2.455 -0.844 1.407; N -1.189 -1.219 1.152; H 0.289 -2.653 1.434; H -1.140 -4.144 2.830; H -3.514 -3.446 3.309; H -4.342 -1.265 2.352; H -2.780 0.108 0.976"}}, {"species": "Fe(CO)3(py)⁻", "spin": "doublet", "⟨S²⟩_in_ωB97M-V": 1.68, "spins_relaxed": ["doublet", "quartet"], "electronic_energies_of_other_low_spins_over_this_one_eV": {"quartet": {"ωB97M-V": 0.28, "PBE0-D3(BJ)": 0.4, "r²SCAN-D4": 0.64, "B2GP-PLYP-D3(BJ)": 0.33}}, "starts_relaxed": {"by the learned potential": 28, "by DFT": 3}, "in_ωB97X-D3(BJ)": {"parts": [{"part": "Fe", "count": 1, "Hirshfeld_charge_e": -0.01, "Hirshfeld_spin": 1.84}, {"part": "CO", "count": 3, "distances_Å": {"Fe–C": 1.816}, "Hirshfeld_charge_e": -0.18, "Hirshfeld_spin": -0.03}, {"part": "py", "count": 1, "distances_Å": {"Fe–N": 1.944}, "Hirshfeld_charge_e": -0.46, "Hirshfeld_spin": -0.73}], "angles_degrees": {"C–Fe–C": [98, 99, 101], "C–Fe–N": [113, 121]}, "zero_point_energy_eV": 3.041, "atoms_Å": "Fe 0.000 0.000 0.000; C -0.446 0.345 -1.727; O -0.696 0.584 -2.833; C 0.440 1.664 0.580; O 0.747 2.729 0.917; C 1.680 -0.641 -0.277; O 2.749 -1.053 -0.450; C -0.641 -2.399 1.604; C -1.416 -3.241 2.365; C -2.764 -2.911 2.674; C -3.229 -1.678 2.147; C -2.403 -0.879 1.391; N -1.086 -1.194 1.085; H 0.394 -2.654 1.367; H -0.969 -4.172 2.728; H -3.400 -3.564 3.277; H -4.254 -1.338 2.332; H -2.762 0.071 0.986"}}], "notes_on_the_results": {"doubts": ["ωB97M-V lies 0.44 eV outside the other functionals' range for e⁻ + Fe(CO)3(py) → Fe(CO)2(py)⁺ + CO + 2 e⁻ (and over 0.3 eV for 2 more thresholds), so the main value is unsure. In smaller compounds of transition metals where it did so, CCSD(T) usually lay towards the others.", "In the reference determinant of B2GP-PLYP-D3(BJ), Fe(CO)3(py) is a mixture of spins (⟨S²⟩ is 2.84, against 2.00 for a pure triplet), which makes B2GP-PLYP-D3(BJ) less sure.", "The methods disagree on the spin of Fe(CO)3(py)⁺: the doublet is lower in r²SCAN-D4 and B2GP-PLYP-D3(BJ), by up to 0.31 eV. The relaxed Fe(CO)3(py)⁺ is taken as the quartet in every method.", "In ωB97M-V, Fe(CO)3(py)⁻ is a mixture of spins (⟨S²⟩ is 1.68, against 0.75 for a pure doublet), and no energy is corrected for that.", "In ωB97M-V, Fe(CO)2(py) is a mixture of spins (⟨S²⟩ is 2.22, against 2.00 for a pure triplet), and no energy is corrected for that.", "The quartet of Fe(CO)2(py)⁻ lies too close to its doublet to be sure of its spin.", "In ωB97M-V, Fe(CO)2(py)⁻ is a mixture of spins (⟨S²⟩ is 2.24, against 0.75 for a pure doublet), and no energy is corrected for that.", "In the reference determinant of B2GP-PLYP-D3(BJ), Fe(CO)3 is a mixture of spins (⟨S²⟩ is 2.40, against 2.00 for a pure triplet), which makes B2GP-PLYP-D3(BJ) less sure.", "The methods disagree on the spin of Fe(CO)3⁻: the quartet is lower in B2GP-PLYP-D3(BJ), by up to 0.21 eV. The relaxed Fe(CO)3⁻ is taken as the doublet in every method.", "In the reference determinant of B2GP-PLYP-D3(BJ), Fe(CO)3⁻ is a mixture of spins (⟨S²⟩ is 1.69, against 0.75 for a pure doublet), which makes B2GP-PLYP-D3(BJ) less sure.", "In ωB97M-V, Fe(CO)3(py)⁻ at the neutral's structure is a mixture of spins (⟨S²⟩ is 1.74, against 0.75 for a pure doublet), and no energy is corrected for that.", "In the reference determinant of B2GP-PLYP-D3(BJ), Fe(CO)3(py) at the anion's structure is a mixture of spins (⟨S²⟩ is 2.79, against 2.00 for a pure triplet), which makes B2GP-PLYP-D3(BJ) less sure."]}, "run_times": ["ωB97X-D3(BJ) relaxations of a neutral species, with its vibrations, and its single points in four functionals and with spin–orbit coupling, and its ions at that structure, its Hartree–Fock orbitals and its dipole in small fields, in PySCF (18 atoms): 2,530 s on 16 vCPUs (AMD EPYC).", "search over the ions' shapes, conformers and spins, with the learned potential OrbMol-v2, 4 runs (7 to 18 atoms): 30 to 116 s each on 4 vCPUs (AMD EPYC).", "ωB97X-D3(BJ) relaxations of a cation, with its vibrations, and its single points in four functionals and with spin–orbit coupling, in PySCF (18 atoms): 2,227 s on 16 vCPUs (AMD EPYC).", "ωB97X-D3(BJ) relaxations of an anion, with its vibrations, and its single points in four functionals and with spin–orbit coupling, in PySCF (18 atoms): 2,902 s on 16 vCPUs (AMD EPYC).", "search over shapes, conformers and spins, with the learned potential OrbMol-v2 (16 atoms): 77 s on 4 vCPUs (AMD EPYC).", "ωB97X-D3(BJ) relaxations of a neutral species, with its vibrations, and its single points in four functionals and with spin–orbit coupling, and its ions at that structure, its Hartree–Fock orbitals and its dipole in small fields, in PySCF, 2 runs (7 to 16 atoms): 1,096 to 4,001 s each on 8 vCPUs (AMD EPYC, Intel Xeon).", "ωB97X-D3(BJ) relaxations of a cation, with its vibrations, and its single points in four functionals and with spin–orbit coupling, in PySCF, 2 runs (7 to 16 atoms): 1,305 to 2,361 s each on 8 vCPUs (AMD EPYC).", "ωB97X-D3(BJ) relaxations of an anion, with its vibrations, and its single points in four functionals and with spin–orbit coupling, in PySCF, 2 runs (7 to 16 atoms): 3,032 to 3,289 s each on 8 vCPUs (AMD EPYC).", "ωB97X-D3(BJ) relaxations of a neutral species, with its vibrations, and its single points in four functionals and with spin–orbit coupling, and its ions at that structure, its Hartree–Fock orbitals and its dipole in small fields, in PySCF, 2 runs (2 to 11 atoms): 21 to 590 s each on 4 vCPUs (AMD EPYC).", "ωB97X-D3(BJ) relaxations of a cation, with its vibrations, and its single points in four functionals and with spin–orbit coupling, in PySCF, 2 runs (2 to 11 atoms): 26 to 1,861 s each on 4 vCPUs (AMD EPYC, Intel Xeon).", "ωB97X-D3(BJ) relaxations of an anion, in PySCF, 2 runs (2 to 11 atoms): 14 to 216 s each on 4 vCPUs (AMD EPYC)."]}